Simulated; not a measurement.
{"material": "amorphous Sc₄₉Zr₃₀Hf₂₁ oxide", "nominal_atomic_percent": {"Hf": 7.62, "O": 63.7, "Sc": 17.79, "Zr": 10.89}, "how_its_cells_were_made": "The learned potential PET-MAD-S 1.6 cooled 6 melts of about 101 atoms (starting temperature 3800 to 4400 K) at 83 to 860 K/ps, with its pressure corrected to DFT's, to 45% of their starting temperature, and then to 300 K in a few ps. VASP, in r²SCAN+rVV10 without spin, then relaxed each glass's atoms and volume at 0 K. Springs kept the hot anions from pairing. So fast a quench leaves more disorder than a real glass has, and the composition may really crystallise or unmix.", "cell": "Number 6 of 6. One cell's values scatter about the glass's.", "atoms_in_the_cell": {"Hf": 7, "O": 63, "Sc": 18, "Zr": 11}, "structure": {"method": "A learned potential's quench, last relaxed in r²SCAN+rVV10 by our DFT code.", "cubic_cell_side_angstrom": 10.736, "positions_angstrom": {"Hf": [[3.84, 8.09, 6.9], [4.86, 3.67, 0.45], [5.83, 0.28, 6.28], [3.63, 0.34, 1.26], [7.64, 8.38, 8.36], [9.75, 0.28, 9.16], [9.96, 5.31, 6.37]], "O": [[5.9, 2.35, 9.86], [4.74, 9.41, 5.66], [9.23, 6.35, 1.21], [5.54, 4.95, 1.82], [0.63, 7.42, 3.15], [10.2, 9.23, 1.25], [1.61, 1.21, 7.49], [8.0, 8.42, 2.39], [2.59, 5.1, 3.71], [9.22, 4.85, 8.14], [2.01, 8.94, 7.2], [7.68, 0.75, 1.74], [6.25, 1.99, 7.31], [10.37, 0.82, 5.02], [6.07, 7.34, 7.23], [9.25, 7.39, 9.29], [3.7, 3.22, 6.63], [6.48, 4.81, 10.15], [2.19, 10.28, 4.88], [6.49, 7.61, 9.87], [5.31, 10.16, 0.25], [6.86, 2.97, 4.37], [4.08, 8.77, 8.75], [8.06, 3.36, 2.12], [8.82, 4.05, 10.57], [0.22, 3.57, 1.63], [9.37, 3.52, 5.72], [8.5, 6.61, 5.58], [9.69, 9.06, 4.46], [7.4, 0.17, 4.66], [2.28, 1.64, 1.96], [1.06, 4.39, 6.48], [4.83, 10.52, 2.88], [0.94, 4.04, 9.73], [1.72, 2.28, 4.8], [9.47, 9.21, 7.47], [4.14, 0.45, 7.54], [2.91, 7.5, 5.05], [2.78, 9.47, 0.1], [10.21, 5.26, 3.88], [8.37, 1.67, 9.92], [4.04, 4.12, 9.24], [4.93, 5.1, 5.0], [4.14, 6.42, 10.22], [7.2, 9.96, 7.22], [0.62, 9.75, 9.28], [5.08, 1.97, 1.55], [7.61, 5.72, 3.4], [3.19, 1.39, 10.1], [1.01, 6.49, 8.96], [0.08, 1.39, 10.46], [6.44, 4.6, 7.42], [8.12, 9.81, 9.86], [10.19, 1.01, 2.44], [3.87, 7.73, 1.99], [0.29, 7.13, 6.26], [4.86, 1.49, 4.96], [2.92, 4.17, 0.86], [3.61, 6.09, 7.41], [9.48, 1.18, 7.42], [2.24, 9.85, 2.53], [5.46, 7.49, 4.04], [1.38, 6.4, 0.79]], "Sc": [[0.22, 2.29, 6.35], [8.51, 3.94, 3.94], [5.68, 3.33, 5.87], [8.71, 8.2, 0.5], [7.58, 5.1, 1.27], [1.32, 8.46, 1.37], [4.43, 2.26, 8.47], [10.08, 5.44, 9.9], [7.62, 3.47, 8.93], [6.76, 0.7, 10.71], [8.88, 10.21, 2.79], [6.49, 6.43, 5.32], [2.53, 10.44, 8.81], [1.1, 8.42, 4.97], [6.17, 1.43, 3.25], [4.43, 5.98, 3.1], [1.61, 2.6, 0.25], [2.94, 1.18, 5.96]], "Zr": [[8.97, 10.49, 5.93], [1.19, 0.84, 3.49], [2.88, 4.89, 5.82], [1.01, 5.26, 2.48], [9.36, 2.29, 1.0], [2.41, 5.38, 9.89], [5.47, 5.84, 8.68], [4.54, 8.32, 10.71], [0.35, 8.11, 8.1], [9.17, 7.12, 3.53], [3.97, 8.98, 3.74]]}}, "density": {"method": "The volume that VASP's r²SCAN+rVV10 gave after the learned potential's quench.", "known_error": "It was 4% from the measured density (root mean square) in 45 oxide glasses and dense films.", "g_per_cm3": 5.46}, "thermal_conductivity": {"method": "Calculated by the harmonic theory of Allen and Feldman, in r²SCAN+rVV10 without spin, by our plane-wave PAW DFT code. That relaxed the cell's atoms again at its volume, to 0.003 eV/Å, and found its force constants by perturbation theory, at 500 eV and Γ. They were interpolated to 4×4×4 wavevectors, with the long-ranged forces of the Born charges. A mode's diffusivity sums its couplings to the others by the heat flux, and we gave that sum's delta function a Gaussian's standard deviation of 1.2 meV, which is four spacings of the lower half of the modes. The modes have Bose–Einstein statistics, and the structure is frozen at every temperature. Anharmonicity, the long free paths of sound waves, any electrons' heat and a film's interfaces are left out.", "known_error": "It usually reads low, and it failed its check on films. For about 55 bulk oxide glasses at room temperature, it gave a median 0.8 of the measured value, and 0.65 to 1.1 for eight in ten. About a quarter of those were measured as diffusivities, which we multiplied by our own heat capacities. For 19 oxide and nitride films the median was 0.8 too, but that range was 0.5 to 1.6, and it predicted the changes between one laboratory's films no better than assuming none. In–Zn and In–Ga–Zn oxides read 0.45 to 0.75, and no oxide of Hf or Zr could be checked. Other temperatures are nearly unchecked, and the cold values can be much lower still, as Si₃N₄'s was at 100 K.", "at_300_k_w_per_m_k": 1.01, "along_x_y_and_z_at_300_k_w_per_m_k": [1.02, 1.02, 0.999], "by_temperature_w_per_m_k": {"100 K": 0.477, "150 K": 0.689, "200 K": 0.84, "250 K": 0.943, "300 K": 1.01, "400 K": 1.1, "500 K": 1.15, "600 K": 1.17}}, "dielectric_response": {"method": "Perturbation theory in r²SCAN+rVV10 by our DFT code, on a shifted 2×2×2 mesh, with the ions' part from the harmonic modes at Γ. One soft mode can dominate that part in a cell.", "known_error": "These weren't themselves checked against measurements. In 356 oxide cells both constants were a median 2% above those of a method in VASP, whose static constant erred by about 25% against measured oxides. That one was 1.6 to 1.8 times too high for five of nine films with much La or Zr, and only 0.4 to 0.6 of the four highest measured constants, those of Nb₂O₅, SrTa₂O₆, LaLuO₃ and a bismuth borate.", "electronic_dielectric_constant": 4.41, "static_dielectric_constant": 25.0, "mean_born_charges_e": {"Hf": 4.95, "O": -2.52, "Sc": 3.8, "Zr": 5.06}}, "notes_on_the_results": {"remarks": ["1 of the 6 melts showed Bragg peaks at first, and ended amorphous only when cooled again, faster."]}, "run_times": ["r²SCAN+rVV10 relaxation, perturbation theory with a field and Allen–Feldman sums in our DFT code (99 atoms): 611 s on 16 vCPUs (AMD EPYC)."]}